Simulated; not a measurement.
{"formula": "Sc6RhTe2", "space_group": "P-62m", "property": "orbital make-up of the electronic states", "method": {"name": "r²SCAN, with Löwdin's projections of the states", "program": "our DFT code", "known_error": "In our tests on 61 crystals, our DFT code and VASP agreed within 0.05 eV on a centre and 1 point on a share nine times in ten, but another choice of orbitals often changes a share by 10 to 60% of itself, and typically moves a centre by 0.1 eV, or by 0.3 for an early metal's d and 0.7 for a metal's p."}, "notes": ["Our DFT code projects the states on free atoms' orbitals, made orthogonal by Löwdin's method, and our own script averages over energy, so counts and shares are approximate.", "A shell's centre is the mean energy of the middle 80% of its filled states, over all its element's atoms, and its marks are the means around their 10% and 90% points. Its count includes its share of the bonds, so a formally empty shell has one too.", "Energies are from the Fermi level, and states are counted down to −12 eV, or −17 for Sc 3d, Te 5s and Te 5p. A shell may have gaps between its marks, so its centre is a mean and needn't be a level. Weight in a distant band can pull a mark far out, and the centre too.", "Densities of states are of both spins, and are converged to about 5%, except beside narrow peaks and in dips. Those at the Fermi level are averaged over about 0.1 eV, so beside a steep edge they take in its tail.", "The rest of the states lies in shells that aren't named, such as most elements' outer s, or in no orbital, as between the atoms. Most metals' empty p shells aren't projected on, so their neighbours' counts and shares take in part of that weight.", "The d shell of Sc is wide enough to take in part of the neighbours' states, so its weight in the filled states and at the Fermi level can be too high.", "These states are calculated without spin–orbit coupling, which would split Te 5p."], "caution": "The crystal's structure or ground state is in some doubt; see the notes after the results.", "structure": {"cell": {"a": 7.771, "c": 3.795}, "sites": [["Sc", "3f", 0.3913, 0, 0], ["Sc", "3g", 0.7592, 0, 0.5], ["Rh", "1a", 0, 0, 0], ["Te", "2d", "1/3", "2/3", 0.5]], "relaxed_in": "r²SCAN", "starting_structure": "a measured one from the Crystallography Open Database"}, "values": {"filled_shells": {"Sc 3d": {"electrons_per_atom": 1.9, "centre_eV": -1.58, "lower_mark_eV": -4.7, "upper_mark_eV": -0.1}, "Rh 4d": {"electrons_per_atom": 8.4, "centre_eV": -3.01, "lower_mark_eV": -3.4, "upper_mark_eV": -2.4}, "Te 5s": {"electrons_per_atom": 1.7, "centre_eV": -12.79, "lower_mark_eV": -13.2, "upper_mark_eV": -11.1}, "Te 5p": {"electrons_per_atom": 4.6, "centre_eV": -4.62, "lower_mark_eV": -5.8, "upper_mark_eV": -2.7}}, "states_at_the_fermi_level_per_eV_per_atom": 0.91, "mean_states_per_eV_per_atom_in_ranges_from_the_fermi_level": {"−1.5 to 0 eV": 0.75, "−0.3 to 0 eV": 1.04, "0 to 0.3 eV": 0.93, "0 to 1.5 eV": 0.95}, "shares_at_the_fermi_level_percent": {"Sc 3d": 81, "Rh 4d": 5, "Te 5p": 1, "the rest": 13}, "states_at_the_fermi_level_per_eV_per_atom_of_its_element": {"Sc 3d": 1.1, "Rh 4d": 0.4, "Te 5s": 0.007, "Te 5p": 0.06}}, "ground_state": {"method": "r²SCAN", "program": "our DFT code", "energy_above_hull_meV_per_atom": 0, "magnetic_order": "ferromagnetic", "kind_of_order_is_decided_in_this_method": false}, "notes_on_the_results": {"notes": ["Within 1.5 eV of the Fermi level the density of states, per eV and atom and averaged over about 0.1 eV, is highest (1.24) at +1.20 eV. Within 1.5 eV of the Fermi level it is lowest (0.39) at the lower end of that range.", "The remaining notes are on the crystal's structure and ground state.", "The magnetic order is undecided, since the lowest states are too close to rank with confidence. DFT often gives a metal weak moments that the real one lacks, so this one's may not be real."]}, "run_times": {"this_property": ["Our DFT code, r²SCAN single point with density of states, 2 runs (9 atoms, 1,700-point k-mesh for the density of states, spin-polarised): 51 s (896 k-points) and 57 s (324 k-points) on 16 vCPUs."]}}